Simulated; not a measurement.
{"formula": "ScHf3Al8", "space_group": "R3m", "property": "Bader charges", "method": {"name": "r²SCAN, with Bader's analysis of the density", "program": "our DFT code", "known_error": "In our tests on over 100 crystals, our DFT code's and VASP's mean charges of an element differed by 0.01 e in the median, and by about 0.3 e at most, in perchlorates, where our DFT code's match a calculation with all the electrons."}, "notes": ["Sites are numbered by element in the order of the structure's list, and are given only where an element's atoms differ by 0.05 e or more.", "A Bader charge is not an oxidation state: in a salt it's usually smaller, and in an alloy it also counts how the atoms share the space.", "Our own script averages the atoms' charges, and gives any maximum of the density on a bond between two like atoms of a non-metal or metalloid to those atoms.", "Electrons between the atoms, as in an electride, count as an atom's unless the density has a maximum there.", "The values leave out spin–orbit coupling."], "structure": {"cell": {"a": 5.273, "c": 25.838}, "sites": [["Sc", "3a", 0, 0, 0], ["Hf", "3a", 0, 0, 0.1255], ["Hf", "3a", 0, 0, 0.5002], ["Hf", "3a", 0, 0, 0.6242], ["Al", "3a", 0, 0, 0.3123], ["Al", "3a", 0, 0, 0.8124], ["Al", "9b", 0.1666, 0.8334, 0.3963], ["Al", "9b", 0.167, 0.833, 0.8953]], "relaxed_in": "r²SCAN", "starting_structure": "a calculated one from the Alexandria database"}, "values": {"mean_charges_e": {"Sc": 1.37, "Hf": 0.86, "Al": -0.49}, "charges_of_unlike_sites_e": {"Hf1": 0.87, "Hf2": 0.91, "Hf3": 0.81, "Al1": -0.54, "Al2": -0.45, "Al3": -0.52, "Al4": -0.47}, "mean_basin_volumes_Å3": {"Sc": 12.0, "Hf": 18.1, "Al": 17.6}}, "ground_state": {"method": "r²SCAN", "program": "our DFT code", "energy_above_hull_meV_per_atom": 6, "magnetic_order": "none"}, "run_times": {"this_property": ["Our DFT code, r²SCAN single point with Bader charges (12 atoms, 500 k-points): 40 s on 4 vCPUs (AMD EPYC)."]}}